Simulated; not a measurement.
{"series": "The resistance that guests add to the Σ3 (111)[1-10] symmetric tilt boundary of Ir (fcc)", "what_changes": "the guest", "about": "These values are gathered from the members' own records, and the series may have further members that aren't given here. A pair of members is compared in the methods that have both. The methods disagree on it if two put it in opposite orders, each by more than any stated margin, and it's otherwise too close to tell if one is within that margin. Signs are counted likewise. A percentage is null where the mean size is within the margin. Agreement between methods doesn't show that they're right.", "quantities": [{"quantity": "the added specific resistance at 1.3 guests per nm², in fΩ m²", "methods_and_checks": [{"for": ["Al", "B", "C", "Cl", "Cu", "F", "H", "Mg", "Mo", "N", "O", "P", "Ru", "S", "Si", "Sn", "Ta", "Ti", "W", "Zn"], "about": "Landauer transmission from plane-wave DFT, in r²SCAN, PBEsol, LAK (the meta-GGA of Lebeda, Aschebrock and Kümmel) and PBEsol+SOC (with spin–orbit coupling), across one flat, ordered boundary that r²SCAN relaxed from potentials' proposals. The resistance leaves out the perfect crystals' ballistic one. We found no usable measurement of what a known amount of an impurity adds to a boundary's resistance. On elemental metals' clean boundaries this method missed its lab check, as in earlier studies, since real polycrystals resisted up to several times as much. The guests are an ordered array, relaxed from the lowest site that a dilute search found."}, {"for": ["Co", "Mn"], "about": "The resistance leaves out the perfect crystals' ballistic one. We found no usable measurement of what a known amount of an impurity adds to a boundary's resistance. On elemental metals' clean boundaries this method missed its lab check, as in earlier studies, since real polycrystals resisted up to several times as much. The guests are an ordered array, relaxed from the lowest site that a dilute search found."}], "members": [{"member": "Al", "note": "The clean boundary has 0.0979 fΩ m² in r²SCAN. In r²SCAN and PBEsol and LAK and PBEsol+SOC this cell or the clean one lacks the second, refined self-consistent run, so their difference is less sure.", "r²SCAN": 0.108, "PBEsol": 0.107, "LAK": 0.112, "PBEsol+SOC": 0.104}, {"member": "B", "note": "The clean boundary has 0.0979 fΩ m² in r²SCAN. In r²SCAN the guest hardly binds to this boundary, if at all, so it wouldn't gather there. Its site lies 3.3 Å from the plane, inside a grain. In r²SCAN and PBEsol and LAK and PBEsol+SOC this cell or the clean one lacks the second, refined self-consistent run, so their difference is less sure.", "r²SCAN": 0.0289, "PBEsol": 0.0296, "LAK": 0.0303, "PBEsol+SOC": 0.032}, {"member": "C", "note": "The clean boundary has 0.0979 fΩ m² in r²SCAN. In r²SCAN the guest hardly binds to this boundary, if at all, so it wouldn't gather there. Its site lies 3.3 Å from the plane, inside a grain. In r²SCAN and PBEsol and LAK and PBEsol+SOC this cell or the clean one lacks the second, refined self-consistent run, so their difference is less sure.", "r²SCAN": 0.0352, "PBEsol": 0.0364, "LAK": 0.0368, "PBEsol+SOC": 0.039}, {"member": "Cl", "note": "The clean boundary has 0.0979 fΩ m² in r²SCAN. In r²SCAN and PBEsol and LAK and PBEsol+SOC this cell or the clean one lacks the second, refined self-consistent run, so their difference is less sure.", "r²SCAN": 0.102, "PBEsol": 0.102, "LAK": 0.105, "PBEsol+SOC": 0.105}, {"member": "Co", "r²SCAN": 0.0637, "PBEsol": 0.0378, "LDA": 0.0305}, {"member": "Cu", "note": "The clean boundary has 0.0979 fΩ m² in r²SCAN. In r²SCAN and PBEsol and LAK and PBEsol+SOC this cell or the clean one lacks the second, refined self-consistent run, so their difference is less sure.", "r²SCAN": 0.0986, "PBEsol": 0.0967, "LAK": 0.104, "PBEsol+SOC": 0.096}, {"member": "F", "note": "The clean boundary has 0.0979 fΩ m² in r²SCAN. In r²SCAN and PBEsol and LAK and PBEsol+SOC this cell or the clean one lacks the second, refined self-consistent run, so their difference is less sure.", "r²SCAN": 0.134, "PBEsol": 0.132, "LAK": 0.138, "PBEsol+SOC": 0.131}, {"member": "H", "note": "The clean boundary has 0.0979 fΩ m² in r²SCAN. In r²SCAN the guest hardly binds to this boundary, if at all, so it wouldn't gather there. Its site lies 1.1 Å from the plane. In r²SCAN and PBEsol and LAK and PBEsol+SOC this cell or the clean one lacks the second, refined self-consistent run, so their difference is less sure.", "r²SCAN": 0.0043, "PBEsol": 0.0032, "LAK": 0.0049, "PBEsol+SOC": 0.005}, {"member": "Mg", "note": "The clean boundary has 0.0979 fΩ m² in r²SCAN. In r²SCAN and PBEsol and LAK and PBEsol+SOC this cell or the clean one lacks the second, refined self-consistent run, so their difference is less sure.", "r²SCAN": 0.114, "PBEsol": 0.113, "LAK": 0.119, "PBEsol+SOC": 0.11}, {"member": "Mn", "r²SCAN": 0.0822, "PBEsol": 0.0561, "LDA": 0.0483}, {"member": "Mo", "note": "The clean boundary has 0.0979 fΩ m² in r²SCAN. In r²SCAN and PBEsol and LAK and PBEsol+SOC this cell or the clean one lacks the second, refined self-consistent run, so their difference is less sure.", "r²SCAN": 0.0652, "PBEsol": 0.061, "LAK": 0.0699, "PBEsol+SOC": 0.062}, {"member": "N", "note": "The clean boundary has 0.0979 fΩ m² in r²SCAN. In r²SCAN and PBEsol and LAK and PBEsol+SOC this cell or the clean one lacks the second, refined self-consistent run, so their difference is less sure.", "r²SCAN": 0.0792, "PBEsol": 0.0758, "LAK": 0.0817, "PBEsol+SOC": 0.068}, {"member": "O", "note": "The clean boundary has 0.0979 fΩ m² in r²SCAN. In r²SCAN and PBEsol and LAK and PBEsol+SOC this cell or the clean one lacks the second, refined self-consistent run, so their difference is less sure.", "r²SCAN": 0.12, "PBEsol": 0.117, "LAK": 0.126, "PBEsol+SOC": 0.118}, {"member": "P", "note": "The clean boundary has 0.0979 fΩ m² in r²SCAN. In r²SCAN and PBEsol and LAK and PBEsol+SOC this cell or the clean one lacks the second, refined self-consistent run, so their difference is less sure.", "r²SCAN": 0.115, "PBEsol": 0.116, "LAK": 0.118, "PBEsol+SOC": 0.117}, {"member": "Ru", "note": "The clean boundary has 0.0979 fΩ m² in r²SCAN. In r²SCAN the guest hardly binds to this boundary, if at all, so it wouldn't gather there. Its site lies 0.0 Å from the plane. In r²SCAN and PBEsol and LAK and PBEsol+SOC this cell or the clean one lacks the second, refined self-consistent run, so their difference is less sure.", "r²SCAN": 0.004, "PBEsol": 0.0035, "LAK": 0.0037, "PBEsol+SOC": 0.006}, {"member": "S", "note": "The clean boundary has 0.0979 fΩ m² in r²SCAN. In r²SCAN and PBEsol and LAK and PBEsol+SOC this cell or the clean one lacks the second, refined self-consistent run, so their difference is less sure.", "r²SCAN": 0.117, "PBEsol": 0.115, "LAK": 0.121, "PBEsol+SOC": 0.116}, {"member": "Si", "note": "The clean boundary has 0.0979 fΩ m² in r²SCAN. In r²SCAN and PBEsol and LAK and PBEsol+SOC this cell or the clean one lacks the second, refined self-consistent run, so their difference is less sure.", "r²SCAN": 0.109, "PBEsol": 0.106, "LAK": 0.113, "PBEsol+SOC": 0.104}, {"member": "Sn", "note": "The clean boundary has 0.0979 fΩ m² in r²SCAN. In r²SCAN and PBEsol and LAK and PBEsol+SOC this cell or the clean one lacks the second, refined self-consistent run, so their difference is less sure.", "r²SCAN": 0.101, "PBEsol": 0.0993, "LAK": 0.105, "PBEsol+SOC": 0.097}, {"member": "Ta", "note": "The clean boundary has 0.0979 fΩ m² in r²SCAN. In r²SCAN and PBEsol and LAK and PBEsol+SOC this cell or the clean one lacks the second, refined self-consistent run, so their difference is less sure.", "r²SCAN": 0.0857, "PBEsol": 0.0818, "LAK": 0.0913, "PBEsol+SOC": 0.081}, {"member": "Ti", "note": "The clean boundary has 0.0979 fΩ m² in r²SCAN. In r²SCAN and PBEsol and LAK and PBEsol+SOC this cell or the clean one lacks the second, refined self-consistent run, so their difference is less sure.", "r²SCAN": 0.0937, "PBEsol": 0.0899, "LAK": 0.0993, "PBEsol+SOC": 0.088}, {"member": "W", "note": "The clean boundary has 0.0979 fΩ m² in r²SCAN. In r²SCAN and PBEsol and LAK and PBEsol+SOC this cell or the clean one lacks the second, refined self-consistent run, so their difference is less sure.", "r²SCAN": 0.0731, "PBEsol": 0.0687, "LAK": 0.0789, "PBEsol+SOC": 0.069}, {"member": "Zn", "note": "The clean boundary has 0.0979 fΩ m² in r²SCAN. In r²SCAN and PBEsol and LAK and PBEsol+SOC this cell or the clean one lacks the second, refined self-consistent run, so their difference is less sure.", "r²SCAN": 0.109, "PBEsol": 0.107, "LAK": 0.114, "PBEsol+SOC": 0.105}], "agreement": {"margin": 0.0029, "PBEsol against r²SCAN": {"on_each_member's_sign": {"agree": 22, "disagree": 0}, "on_each_pair's_order": {"agree": 215, "disagree": 3, "too_close_to_tell": 13}, "mean_difference": -0.004, "mean_absolute_difference_as_percent_of_the_mean_size": 5.1, "mean_absolute_difference_in_changes_between_members_as_percent_of_their_mean_size": 14.3}, "LAK against r²SCAN": {"on_each_member's_sign": {"agree": 20, "disagree": 0}, "on_each_pair's_order": {"agree": 179, "disagree": 0, "too_close_to_tell": 11}, "mean_difference": 0.00374, "mean_absolute_difference_as_percent_of_the_mean_size": 4.4, "mean_absolute_difference_in_changes_between_members_as_percent_of_their_mean_size": 4.9}, "PBEsol+SOC against r²SCAN": {"on_each_member's_sign": {"agree": 20, "disagree": 0}, "on_each_pair's_order": {"agree": 176, "disagree": 0, "too_close_to_tell": 14}, "mean_difference": -0.0022, "mean_absolute_difference_as_percent_of_the_mean_size": 4.3, "mean_absolute_difference_in_changes_between_members_as_percent_of_their_mean_size": 9.8}, "LDA against r²SCAN": {"on_each_member's_sign": {"agree": 2, "disagree": 0}, "on_each_pair's_order": {"agree": 1, "disagree": 0}, "mean_difference": -0.0335, "mean_absolute_difference_as_percent_of_the_mean_size": 46.0, "mean_absolute_difference_in_changes_between_members_as_percent_of_their_mean_size": 3.8}}}, {"quantity": "the added specific resistance at 3.12 guests per nm², in fΩ m²", "methods_and_checks": [{"for": ["Al", "B", "C", "Cl", "Cu", "F", "H", "Mg", "Mo", "N", "O", "P", "Ru", "S", "Si", "Sn", "Ta", "Ti", "W", "Zn"], "about": "Landauer transmission from plane-wave DFT, in r²SCAN, PBEsol, LAK (the meta-GGA of Lebeda, Aschebrock and Kümmel) and PBEsol+SOC (with spin–orbit coupling), across one flat, ordered boundary that r²SCAN relaxed from potentials' proposals. The resistance leaves out the perfect crystals' ballistic one. We found no usable measurement of what a known amount of an impurity adds to a boundary's resistance. On elemental metals' clean boundaries this method missed its lab check, as in earlier studies, since real polycrystals resisted up to several times as much. The guests are an ordered array, relaxed from the lowest site that a dilute search found."}, {"for": ["Co", "Mn"], "about": "The resistance leaves out the perfect crystals' ballistic one. We found no usable measurement of what a known amount of an impurity adds to a boundary's resistance. On elemental metals' clean boundaries this method missed its lab check, as in earlier studies, since real polycrystals resisted up to several times as much. The guests are an ordered array, relaxed from the lowest site that a dilute search found."}], "members": [{"member": "Al", "note": "The clean boundary has 0.0979 fΩ m² in r²SCAN. In r²SCAN and PBEsol and LAK and PBEsol+SOC this cell or the clean one lacks the second, refined self-consistent run, so their difference is less sure.", "r²SCAN": 0.283, "PBEsol": 0.278, "LAK": 0.293, "PBEsol+SOC": 0.278}, {"member": "B", "note": "The clean boundary has 0.0979 fΩ m² in r²SCAN. In r²SCAN the guest hardly binds to this boundary, if at all, so it wouldn't gather there. Its site lies 3.3 Å from the plane, inside a grain. In r²SCAN and PBEsol and LAK and PBEsol+SOC this cell or the clean one lacks the second, refined self-consistent run, so their difference is less sure.", "r²SCAN": 0.0762, "PBEsol": 0.0764, "LAK": 0.0787, "PBEsol+SOC": 0.085}, {"member": "C", "note": "The clean boundary has 0.0979 fΩ m² in r²SCAN. In r²SCAN the guest hardly binds to this boundary, if at all, so it wouldn't gather there. Its site lies 3.3 Å from the plane, inside a grain. In r²SCAN and PBEsol and LAK and PBEsol+SOC this cell or the clean one lacks the second, refined self-consistent run, so their difference is less sure.", "r²SCAN": 0.0947, "PBEsol": 0.0952, "LAK": 0.0977, "PBEsol+SOC": 0.106}, {"member": "Cl", "note": "The clean boundary has 0.0979 fΩ m² in r²SCAN. In r²SCAN and PBEsol and LAK and PBEsol+SOC this cell or the clean one lacks the second, refined self-consistent run, so their difference is less sure.", "r²SCAN": 0.256, "PBEsol": 0.251, "LAK": 0.263, "PBEsol+SOC": 0.26}, {"member": "Co", "r²SCAN": 0.148, "PBEsol": 0.0987, "LDA": 0.0868}, {"member": "Cu", "note": "The clean boundary has 0.0979 fΩ m² in r²SCAN. In r²SCAN and PBEsol and LAK and PBEsol+SOC this cell or the clean one lacks the second, refined self-consistent run, so their difference is less sure.", "r²SCAN": 0.215, "PBEsol": 0.212, "LAK": 0.224, "PBEsol+SOC": 0.211}, {"member": "F", "note": "The clean boundary has 0.0979 fΩ m² in r²SCAN. In r²SCAN and PBEsol and LAK and PBEsol+SOC this cell or the clean one lacks the second, refined self-consistent run, so their difference is less sure.", "r²SCAN": 0.28, "PBEsol": 0.283, "LAK": 0.284, "PBEsol+SOC": 0.285}, {"member": "H", "note": "The clean boundary has 0.0979 fΩ m² in r²SCAN. In r²SCAN the guest hardly binds to this boundary, if at all, so it wouldn't gather there. Its site lies 1.1 Å from the plane. In r²SCAN and PBEsol and LAK and PBEsol+SOC this cell or the clean one lacks the second, refined self-consistent run, so their difference is less sure.", "r²SCAN": 0.0132, "PBEsol": 0.011, "LAK": 0.0153, "PBEsol+SOC": 0.013}, {"member": "Mg", "note": "The clean boundary has 0.0979 fΩ m² in r²SCAN. In r²SCAN and PBEsol and LAK and PBEsol+SOC this cell or the clean one lacks the second, refined self-consistent run, so their difference is less sure.", "r²SCAN": 0.287, "PBEsol": 0.283, "LAK": 0.296, "PBEsol+SOC": 0.283}, {"member": "Mn", "r²SCAN": 0.22, "PBEsol": 0.151, "LDA": 0.127}, {"member": "Mo", "note": "The clean boundary has 0.0979 fΩ m² in r²SCAN. In r²SCAN and PBEsol and LAK and PBEsol+SOC this cell or the clean one lacks the second, refined self-consistent run, so their difference is less sure.", "r²SCAN": 0.173, "PBEsol": 0.163, "LAK": 0.185, "PBEsol+SOC": 0.17}, {"member": "N", "note": "The clean boundary has 0.0979 fΩ m² in r²SCAN. In r²SCAN and PBEsol and LAK and PBEsol+SOC this cell or the clean one lacks the second, refined self-consistent run, so their difference is less sure.", "r²SCAN": 0.231, "PBEsol": 0.218, "LAK": 0.243, "PBEsol+SOC": 0.21}, {"member": "O", "note": "The clean boundary has 0.0979 fΩ m² in r²SCAN. In r²SCAN and PBEsol and LAK and PBEsol+SOC this cell or the clean one lacks the second, refined self-consistent run, so their difference is less sure.", "r²SCAN": 0.295, "PBEsol": 0.291, "LAK": 0.307, "PBEsol+SOC": 0.293}, {"member": "P", "note": "The clean boundary has 0.0979 fΩ m² in r²SCAN. In r²SCAN and PBEsol and LAK and PBEsol+SOC this cell or the clean one lacks the second, refined self-consistent run, so their difference is less sure.", "r²SCAN": 0.302, "PBEsol": 0.293, "LAK": 0.314, "PBEsol+SOC": 0.293}, {"member": "Ru", "note": "The clean boundary has 0.0979 fΩ m² in r²SCAN. In r²SCAN the guest hardly binds to this boundary, if at all, so it wouldn't gather there. Its site lies 0.0 Å from the plane. In r²SCAN and PBEsol and LAK and PBEsol+SOC this cell or the clean one lacks the second, refined self-consistent run, so their difference is less sure.", "r²SCAN": 0.0196, "PBEsol": 0.0191, "LAK": 0.0203, "PBEsol+SOC": 0.022}, {"member": "S", "note": "The clean boundary has 0.0979 fΩ m² in r²SCAN. In r²SCAN and PBEsol and LAK and PBEsol+SOC this cell or the clean one lacks the second, refined self-consistent run, so their difference is less sure.", "r²SCAN": 0.302, "PBEsol": 0.296, "LAK": 0.312, "PBEsol+SOC": 0.301}, {"member": "Si", "note": "The clean boundary has 0.0979 fΩ m² in r²SCAN. In r²SCAN and PBEsol and LAK and PBEsol+SOC this cell or the clean one lacks the second, refined self-consistent run, so their difference is less sure.", "r²SCAN": 0.305, "PBEsol": 0.292, "LAK": 0.319, "PBEsol+SOC": 0.276}, {"member": "Sn", "note": "The clean boundary has 0.0979 fΩ m² in r²SCAN. In r²SCAN and PBEsol and LAK and PBEsol+SOC this cell or the clean one lacks the second, refined self-consistent run, so their difference is less sure.", "r²SCAN": 0.26, "PBEsol": 0.252, "LAK": 0.272, "PBEsol+SOC": 0.253}, {"member": "Ta", "note": "The clean boundary has 0.0979 fΩ m² in r²SCAN. In r²SCAN and PBEsol and LAK and PBEsol+SOC this cell or the clean one lacks the second, refined self-consistent run, so their difference is less sure.", "r²SCAN": 0.214, "PBEsol": 0.204, "LAK": 0.227, "PBEsol+SOC": 0.205}, {"member": "Ti", "note": "The clean boundary has 0.0979 fΩ m² in r²SCAN. In r²SCAN and PBEsol and LAK and PBEsol+SOC this cell or the clean one lacks the second, refined self-consistent run, so their difference is less sure.", "r²SCAN": 0.247, "PBEsol": 0.236, "LAK": 0.261, "PBEsol+SOC": 0.231}, {"member": "W", "note": "The clean boundary has 0.0979 fΩ m² in r²SCAN. In r²SCAN and PBEsol and LAK and PBEsol+SOC this cell or the clean one lacks the second, refined self-consistent run, so their difference is less sure.", "r²SCAN": 0.189, "PBEsol": 0.179, "LAK": 0.202, "PBEsol+SOC": 0.186}, {"member": "Zn", "note": "The clean boundary has 0.0979 fΩ m² in r²SCAN. In r²SCAN and PBEsol and LAK and PBEsol+SOC this cell or the clean one lacks the second, refined self-consistent run, so their difference is less sure.", "r²SCAN": 0.257, "PBEsol": 0.253, "LAK": 0.267, "PBEsol+SOC": 0.254}], "agreement": {"margin": 0.0029, "PBEsol against r²SCAN": {"on_each_member's_sign": {"agree": 22, "disagree": 0}, "on_each_pair's_order": {"agree": 216, "disagree": 6, "too_close_to_tell": 9}, "mean_difference": -0.0106, "mean_absolute_difference_as_percent_of_the_mean_size": 5.1, "mean_absolute_difference_in_changes_between_members_as_percent_of_their_mean_size": 14.0}, "LAK against r²SCAN": {"on_each_member's_sign": {"agree": 20, "disagree": 0}, "on_each_pair's_order": {"agree": 186, "disagree": 0, "too_close_to_tell": 4}, "mean_difference": 0.00907, "mean_absolute_difference_as_percent_of_the_mean_size": 4.2, "mean_absolute_difference_in_changes_between_members_as_percent_of_their_mean_size": 4.8}, "PBEsol+SOC against r²SCAN": {"on_each_member's_sign": {"agree": 20, "disagree": 0}, "on_each_pair's_order": {"agree": 175, "disagree": 7, "too_close_to_tell": 8}, "mean_difference": -0.00424, "mean_absolute_difference_as_percent_of_the_mean_size": 3.4, "mean_absolute_difference_in_changes_between_members_as_percent_of_their_mean_size": 10.3}, "LDA against r²SCAN": {"on_each_member's_sign": {"agree": 2, "disagree": 0}, "on_each_pair's_order": {"agree": 1, "disagree": 0}, "mean_difference": -0.0771, "mean_absolute_difference_as_percent_of_the_mean_size": 41.9, "mean_absolute_difference_in_changes_between_members_as_percent_of_their_mean_size": 44.2}}}, {"quantity": "the added specific resistance at 5.21 guests per nm², in fΩ m²", "methods_and_checks": [{"for": ["Al", "B", "C", "Cl", "Cu", "F", "H", "Mg", "Mo", "N", "O", "P", "Ru", "S", "Si", "Sn", "Ta", "Ti", "W", "Zn"], "about": "Landauer transmission from plane-wave DFT, in r²SCAN, PBEsol, LAK (the meta-GGA of Lebeda, Aschebrock and Kümmel) and PBEsol+SOC (with spin–orbit coupling), across one flat, ordered boundary that r²SCAN relaxed from potentials' proposals. The resistance leaves out the perfect crystals' ballistic one. We found no usable measurement of what a known amount of an impurity adds to a boundary's resistance. On elemental metals' clean boundaries this method missed its lab check, as in earlier studies, since real polycrystals resisted up to several times as much. The guests are an ordered array, relaxed from the lowest site that a dilute search found."}, {"for": ["Co", "Mn"], "about": "The resistance leaves out the perfect crystals' ballistic one. We found no usable measurement of what a known amount of an impurity adds to a boundary's resistance. On elemental metals' clean boundaries this method missed its lab check, as in earlier studies, since real polycrystals resisted up to several times as much. The guests are an ordered array, relaxed from the lowest site that a dilute search found."}], "members": [{"member": "Al", "note": "The clean boundary has 0.0979 fΩ m² in r²SCAN. In r²SCAN and PBEsol and LAK and PBEsol+SOC this cell or the clean one lacks the second, refined self-consistent run, so their difference is less sure.", "r²SCAN": 0.554, "PBEsol": 0.538, "LAK": 0.596, "PBEsol+SOC": 0.587}, {"member": "B", "note": "The clean boundary has 0.0979 fΩ m² in r²SCAN. In r²SCAN the guest hardly binds to this boundary, if at all, so it wouldn't gather there. Its site lies 3.3 Å from the plane, inside a grain. In r²SCAN and PBEsol and LAK and PBEsol+SOC this cell or the clean one lacks the second, refined self-consistent run, so their difference is less sure.", "r²SCAN": 0.136, "PBEsol": 0.129, "LAK": 0.145, "PBEsol+SOC": 0.147}, {"member": "C", "note": "The clean boundary has 0.0979 fΩ m² in r²SCAN. In r²SCAN the guest hardly binds to this boundary, if at all, so it wouldn't gather there. Its site lies 3.3 Å from the plane, inside a grain. In r²SCAN and PBEsol and LAK and PBEsol+SOC this cell or the clean one lacks the second, refined self-consistent run, so their difference is less sure.", "r²SCAN": 0.167, "PBEsol": 0.162, "LAK": 0.18, "PBEsol+SOC": 0.187}, {"member": "Cl", "note": "The clean boundary has 0.0979 fΩ m² in r²SCAN. From its start at the searched site the grains slid by 1.3 Å, and neighbours' distances changed by up to 0.9 Å. So the boundary has changed its form, and the added resistance includes that. In r²SCAN and PBEsol and LAK and PBEsol+SOC this cell or the clean one lacks the second, refined self-consistent run, so their difference is less sure.", "r²SCAN": 0.753, "PBEsol": 0.693, "LAK": 0.836, "PBEsol+SOC": 0.694}, {"member": "Co", "r²SCAN": 0.248, "PBEsol": 0.152, "LDA": 0.124}, {"member": "Cu", "note": "The clean boundary has 0.0979 fΩ m² in r²SCAN. In r²SCAN and PBEsol and LAK and PBEsol+SOC this cell or the clean one lacks the second, refined self-consistent run, so their difference is less sure.", "r²SCAN": 0.398, "PBEsol": 0.388, "LAK": 0.417, "PBEsol+SOC": 0.418}, {"member": "F", "note": "The clean boundary has 0.0979 fΩ m² in r²SCAN. In r²SCAN and PBEsol and LAK and PBEsol+SOC this cell or the clean one lacks the second, refined self-consistent run, so their difference is less sure.", "r²SCAN": 0.614, "PBEsol": 0.611, "LAK": 0.632, "PBEsol+SOC": 0.568}, {"member": "H", "note": "The clean boundary has 0.0979 fΩ m² in r²SCAN. In r²SCAN the guest hardly binds to this boundary, if at all, so it wouldn't gather there. Its site lies 1.1 Å from the plane. In r²SCAN and PBEsol and LAK and PBEsol+SOC this cell or the clean one lacks the second, refined self-consistent run, so their difference is less sure.", "r²SCAN": 0.0292, "PBEsol": 0.0251, "LAK": 0.0322, "PBEsol+SOC": 0.025}, {"member": "Mg", "note": "The clean boundary has 0.0979 fΩ m² in r²SCAN. In r²SCAN and PBEsol and LAK and PBEsol+SOC this cell or the clean one lacks the second, refined self-consistent run, so their difference is less sure.", "r²SCAN": 0.593, "PBEsol": 0.577, "LAK": 0.63, "PBEsol+SOC": 0.608}, {"member": "Mn", "r²SCAN": 0.34, "PBEsol": 0.215, "LDA": 0.179}, {"member": "Mo", "note": "The clean boundary has 0.0979 fΩ m² in r²SCAN. In r²SCAN and PBEsol and LAK and PBEsol+SOC this cell or the clean one lacks the second, refined self-consistent run, so their difference is less sure.", "r²SCAN": 0.293, "PBEsol": 0.272, "LAK": 0.317, "PBEsol+SOC": 0.287}, {"member": "N", "note": "The clean boundary has 0.0979 fΩ m² in r²SCAN. In r²SCAN and PBEsol and LAK and PBEsol+SOC this cell or the clean one lacks the second, refined self-consistent run, so their difference is less sure.", "r²SCAN": 0.42, "PBEsol": 0.4, "LAK": 0.443, "PBEsol+SOC": 0.412}, {"member": "O", "note": "The clean boundary has 0.0979 fΩ m² in r²SCAN. In r²SCAN and PBEsol and LAK and PBEsol+SOC this cell or the clean one lacks the second, refined self-consistent run, so their difference is less sure.", "r²SCAN": 0.637, "PBEsol": 0.611, "LAK": 0.679, "PBEsol+SOC": 0.628}, {"member": "P", "note": "The clean boundary has 0.0979 fΩ m² in r²SCAN. In r²SCAN and PBEsol and LAK and PBEsol+SOC this cell or the clean one lacks the second, refined self-consistent run, so their difference is less sure.", "r²SCAN": 0.478, "PBEsol": 0.467, "LAK": 0.511, "PBEsol+SOC": 0.505}, {"member": "Ru", "note": "The clean boundary has 0.0979 fΩ m² in r²SCAN. In r²SCAN the guest hardly binds to this boundary, if at all, so it wouldn't gather there. Its site lies 0.0 Å from the plane. In r²SCAN and PBEsol and LAK and PBEsol+SOC this cell or the clean one lacks the second, refined self-consistent run, so their difference is less sure.", "r²SCAN": 0.0365, "PBEsol": 0.036, "LAK": 0.0368, "PBEsol+SOC": 0.035}, {"member": "S", "note": "The clean boundary has 0.0979 fΩ m² in r²SCAN. In r²SCAN and PBEsol and LAK and PBEsol+SOC this cell or the clean one lacks the second, refined self-consistent run, so their difference is less sure.", "r²SCAN": 0.517, "PBEsol": 0.495, "LAK": 0.548, "PBEsol+SOC": 0.497}, {"member": "Si", "note": "The clean boundary has 0.0979 fΩ m² in r²SCAN. In r²SCAN and PBEsol and LAK and PBEsol+SOC this cell or the clean one lacks the second, refined self-consistent run, so their difference is less sure.", "r²SCAN": 0.391, "PBEsol": 0.373, "LAK": 0.414, "PBEsol+SOC": 0.396}, {"member": "Sn", "note": "The clean boundary has 0.0979 fΩ m² in r²SCAN. In r²SCAN and PBEsol and LAK and PBEsol+SOC this cell or the clean one lacks the second, refined self-consistent run, so their difference is less sure.", "r²SCAN": 0.444, "PBEsol": 0.43, "LAK": 0.476, "PBEsol+SOC": 0.444}, {"member": "Ta", "note": "The clean boundary has 0.0979 fΩ m² in r²SCAN. In r²SCAN and PBEsol and LAK and PBEsol+SOC this cell or the clean one lacks the second, refined self-consistent run, so their difference is less sure.", "r²SCAN": 0.305, "PBEsol": 0.289, "LAK": 0.323, "PBEsol+SOC": 0.295}, {"member": "Ti", "note": "The clean boundary has 0.0979 fΩ m² in r²SCAN. In r²SCAN and PBEsol and LAK and PBEsol+SOC this cell or the clean one lacks the second, refined self-consistent run, so their difference is less sure.", "r²SCAN": 0.272, "PBEsol": 0.263, "LAK": 0.281, "PBEsol+SOC": 0.272}, {"member": "W", "note": "The clean boundary has 0.0979 fΩ m² in r²SCAN. In r²SCAN and PBEsol and LAK and PBEsol+SOC this cell or the clean one lacks the second, refined self-consistent run, so their difference is less sure.", "r²SCAN": 0.318, "PBEsol": 0.296, "LAK": 0.347, "PBEsol+SOC": 0.315}, {"member": "Zn", "note": "The clean boundary has 0.0979 fΩ m² in r²SCAN. In r²SCAN and PBEsol and LAK and PBEsol+SOC this cell or the clean one lacks the second, refined self-consistent run, so their difference is less sure.", "r²SCAN": 0.503, "PBEsol": 0.491, "LAK": 0.534, "PBEsol+SOC": 0.527}], "agreement": {"margin": 0.0029, "PBEsol against r²SCAN": {"on_each_member's_sign": {"agree": 22, "disagree": 0}, "on_each_pair's_order": {"agree": 225, "disagree": 5, "too_close_to_tell": 1}, "mean_difference": -0.0243, "mean_absolute_difference_as_percent_of_the_mean_size": 6.3, "mean_absolute_difference_in_changes_between_members_as_percent_of_their_mean_size": 11.9}, "LAK against r²SCAN": {"on_each_member's_sign": {"agree": 20, "disagree": 0}, "on_each_pair's_order": {"agree": 189, "disagree": 0, "too_close_to_tell": 1}, "mean_difference": 0.026, "mean_absolute_difference_as_percent_of_the_mean_size": 6.6, "mean_absolute_difference_in_changes_between_members_as_percent_of_their_mean_size": 8.2}, "PBEsol+SOC against r²SCAN": {"on_each_member's_sign": {"agree": 20, "disagree": 0}, "on_each_pair's_order": {"agree": 185, "disagree": 5}, "mean_difference": -0.000585, "mean_absolute_difference_as_percent_of_the_mean_size": 4.1, "mean_absolute_difference_in_changes_between_members_as_percent_of_their_mean_size": 10.7}, "LDA against r²SCAN": {"on_each_member's_sign": {"agree": 2, "disagree": 0}, "on_each_pair's_order": {"agree": 1, "disagree": 0}, "mean_difference": -0.143, "mean_absolute_difference_as_percent_of_the_mean_size": 48.5, "mean_absolute_difference_in_changes_between_members_as_percent_of_their_mean_size": 40.2}}}]}